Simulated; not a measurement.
{"formula": "Li4Pt3O8", "space_group": "R-3m", "property": "effective masses", "method": {"name": "r²SCAN without spin–orbit coupling or phonons, as the bare bands' conductivity masses, averaged over each edge's carriers at 300 K", "program": "The DFT code and BoltzTraP2 26.3.1"}, "notes": ["A carrier's mass is the harmonic mean over directions.", "The distance to the next band is the least at one k-point, among the states within 0.1 eV of the edge.", "Spin–orbit coupling on its heavy atoms can change the masses markedly.", "Coordinates of k are in the reciprocal axes of the conventional cell.", "The remaining notes are on the crystal's structure and ground state.", "In our tests on compounds of Rh, Ir, Pd, Pt or Au with oxygen or a halogen, the gap in r²SCAN was typically 30 to 50% narrower than HSE06's, which may itself be too wide."], "caution": "Some of these results are doubtful; see the notes after them.", "values": {"electron_mass_mₑ": 1.2, "electron_masses_by_direction_mₑ": {"in the ab plane": 1.2, "along c": 1.4}, "electron_density_of_states_mass_mₑ": 3.0, "effective_density_of_conduction_states_at_300_K_per_cm3": 1.3e+20, "conduction_bottom_at": "zone-boundary point k = (0, 0.5, 1)", "distance_to_the_next_conduction_band_eV": 0.08, "hole_mass_mₑ": 5.6, "hole_masses_by_direction_mₑ": {"in the ab plane": 7.1, "along c": 4.0}, "hole_density_of_states_mass_mₑ": 15, "effective_density_of_valence_states_at_300_K_per_cm3": 1.4e+21, "valence_top_at": "near k = (0, 0.34, 1.29)", "distance_to_the_next_valence_band_eV": 0.48}, "structure": {"cell": {"a": 6.027, "c": 15.127}, "sites": [["Li", "3a", 0, 0, 0], ["Li", "3b", 0, 0, 0.5], ["Li", "6c", 0, 0, 0.3591], ["Pt", "9d", 0.5, 0, 0.5], ["O", "6c", 0, 0, 0.2328], ["O", "18h", 0.1611, 0.8389, 0.0938]], "relaxed_in": "r²SCAN", "starting_structure": "a calculated one from the Alexandria database"}, "ground_state": {"method": "r²SCAN", "program": "dft", "energy_above_hull_meV_per_atom": 40, "magnetic_order": "none"}, "notes_on_the_results": {"notes": ["The valence band comes within 0.02 eV of its top at the zone-boundary point k = (0, 0.5, 1) too.", "The gap of these bands, 1.71 eV, is well under HSE06's with spin–orbit coupling, 3.21, so their edges may be other states than the real ones, or have other shapes."], "on_the_method": {"known_error": "We have no test on bands as narrow as its holes', whose masses depend strongly on the functional, and whose real carriers often hop as small polarons."}}, "run_times": {"this_property": ["r²SCAN single point with band energies, 3 runs (15 atoms, 4×4×4 k-mesh): from 8 s (bands at 2 k-points) to 12 s (bands at 44 k-points) on 4 vCPUs (Intel Xeon), summing to 29 s.", "r²SCAN single point with band energies, 4 runs (15 atoms, 4×4×4 k-mesh): from 8 s (bands at 258 k-points) to 20 s (bands at 320 k-points) on 16 vCPUs (Intel Xeon), summing to 52 s.", "BoltzTraP2, band interpolation and Boltzmann transport (15 atoms, 4 bands, 518 irreducible k-points): 18 s on 4 vCPUs (AMD EPYC).", "Together these used 17 vCPU-minutes."]}}